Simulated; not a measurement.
{"step": "H in the O vacancy → the vacancy + H on a nearby anion, in a cell of charge +1", "site": "a vacancy of O", "place": "2.9 Å into the amorphous Al₂O₃ from interface 2, the N face, (000-1), of GaN under Al₂O₃", "stack": "Al₂O₃ on GaN(0001)", "series": ["the step H in the O vacancy → the vacancy + H on a nearby anion, in a cell of charge +1, at the O vacancy of amorphous Al₂O₃ in a stack of Al₂O₃ on GaN(0001), by its depth at interface 2, the N face, (000-1), of GaN under Al₂O₃", "H in the O vacancy → the vacancy + H on a nearby anion, in a cell of charge +1, at the vacancy that O184 leaves in a stack of Al₂O₃ on Al₀.₂₅Ga₀.₇₅N(0001), and in stacks of the same bonding, by the channel's share of Al"], "model": "The clean cell has 285 atoms and is 11.5 × 11.5 Å in the plane. It repeats 13 Å of GaN and 11 Å of amorphous Al₂O₃, with no vacuum. The cell is a periodic stack of 13 Å of GaN(0001), at its own r²SCAN lattice in the plane, and 11 Å of amorphous Al₂O₃, of about 3.2 g/cm³. The channel's two faces have 14 Ga–O, 12 N–Al, 3 N–H and 1 Ga–H bonds. The film has just enough oxygen to close every shell. The learned potentials NEP89 and PET-MAD melted the film and cooled it over about 110 ps, with restraints that kept the faces' chosen bonds, the layers and a small dipole, and hindered its crystallising. It was chosen from several such quenches for a clean gap and a weak field in the channel, in r²SCAN. r²SCAN made and undid 24 defects in it, to let it settle, and relaxed its atoms and its period. A real interface has many local structures, and this is only one model. The disorder of so small a cell leaves a built-in field of about 0.9 V/nm in the film, in HSE06, which shifts its levels with depth. The Al₂O₃ has partly ordered, following the crystal, with its O in five planes, so it is no true glass, though its band edges are taken as the glass's.", "method": "Plane-wave PAW DFT in our DFT code, with waves that fade out about a cutoff of 510 eV and end at 561, the one k-point (¼, ¼, ¼) and 0.01 eV of Gaussian smearing. A model of springs sketched routes for this step, with its possible partners and the sides from which they meet. A learned potential followed those, and proposed 4 routes. The meta-GGA r²SCAN took a single point at each one's top, and relaxed the ends of each, with all atoms free in a fixed lattice. It ran a climbing-image nudged elastic band of five inner images on 1 of them. The screened hybrid HSE06 then relaxed that route's ends and band again. The values in the double range-separated hybrid HISS are single points on HSE06's structures. A charge's periodic images are removed by this study's own solution of Komsa and Pasquarello's model for layered dielectrics. A band edge is the bulk's in the same functional, lined up by the potential in its layer. Every functional's start, top and end were solved with a search for lower electronic states. This is one step at one site of one model, and another mechanism can be lower. The energies have no vibrations, tunnelling or temperature.", "known_errors": "Against 10 measured activation energies of H₂'s reaction with dangling bonds and of the H's loss, with zero-point terms, HSE06 was 0.35 eV off on average (16% of their size). That missed our marks, but beat predicting no change between like cases. The others' mean misses were: HISS 0.36 eV (17%), r²SCAN 0.39 eV (18%). At the Si and Ge of a channel, its barriers counted from H₂ in the gas were on average 0.33 eV too low (21%), and its energies to free an H atom 0.48 eV too high (18%). Some of the measured barriers count from H₂ dissolved in the oxide, which could move that first error by 0.1 eV (6%) either way. Those are all in Si, SiGe, SiC or SiO₂, and no other material's, passivant's or step's energy was checked. In 162 cases drawn at random, a wider search from another seed found a top over 0.1 eV lower in r²SCAN for 11, by up to 1.05 eV (65% of its barrier). In 124 cases, VASP's r²SCAN barrier on the same structures differed by 0.01 eV on average (0.9%).", "notes": ["In r²SCAN another route's end, with the products placed otherwise, lies 0.29 eV under this one's, so the barrier from there is that much higher."], "conventions": "The reaction energy is the end's less the start's. Each is this route's own local minimum, with the reactants or the products side by side, and their lowest form can lie well under it. Atoms keep their numbers in the clean stack, but for added ones and the site's own H, which follow those, and z runs across the layers. Each near atom is given in one periodic image, so a bond may cross the cell's edge. An IAO charge is an atom's charge in our DFT code's intrinsic atomic orbitals. This thin cell's gap is wider than the bulk's, so it can hold a carrier on atoms that it would leave in a thick layer.", "bonds_in_HSE06": {"broken": ["Al236–H286", "Al241–H286"], "formed": ["O175–H286", "Al178–O217", "Al236–Al241", "Al241–O270"]}, "barrier_eV": {"HSE06": 2.33, "HISS": 2.64, "r²SCAN": 2.37}, "reverse_barrier_eV": {"HSE06": 0.53, "HISS": 0.62, "r²SCAN": 0.36}, "reaction_energy_eV": {"HSE06": 1.8, "HISS": 2.02, "r²SCAN": 2.0}, "agreement_of_the_functionals": {"spread_of_the_barrier": "0.31 eV, or 13% of HSE06's barrier", "all_give_the_reaction_energy_one_sign": true}, "paths": {"HSE06": {"distance_along_it_angstrom": [0.0, 0.57, 1.17, 1.72, 2.12, 2.53, 2.91], "uncorrected_energy_eV": [0.0, 0.24, 1.19, 2.33, 1.93, 1.8, 1.8], "lengths_angstrom": {"O175–H286": [2.59, 2.29, 1.82, 1.26, 1.0, 0.98, 0.98], "Al178–O217": [2.69, 2.61, 2.59, 2.59, 2.57, 2.54, 2.27], "Al236–Al241": [2.93, 2.97, 2.84, 2.69, 2.61, 2.57, 2.58], "Al236–H286": [1.65, 1.61, 1.65, 1.98, 2.27, 2.46, 2.47], "Al241–O270": [2.65, 2.58, 2.38, 2.17, 2.04, 2.07, 2.09], "Al241–H286": [1.68, 1.66, 1.66, 1.75, 2.02, 2.3, 2.32]}}, "r²SCAN": {"distance_along_it_angstrom": [0.0, 0.45, 0.85, 1.35, 1.81, 2.35, 2.9], "uncorrected_energy_eV": [0.0, 0.12, 0.49, 1.52, 2.38, 2.03, 2.0], "lengths_angstrom": {"O175–H286": [2.58, 2.4, 2.14, 1.71, 1.24, 0.99, 0.98], "Al178–O217": [2.73, 2.64, 2.62, 2.6, 2.58, 2.58, 2.22], "Al236–Al241": [2.93, 2.96, 2.94, 2.79, 2.68, 2.59, 2.58], "Al236–H286": [1.65, 1.63, 1.6, 1.7, 1.99, 2.37, 2.46], "Al241–O270": [2.65, 2.6, 2.52, 2.31, 2.15, 2.05, 2.11], "Al241–H286": [1.68, 1.66, 1.65, 1.66, 1.76, 2.16, 2.3]}}}, "hydrogen's_vibrations_in_r²SCAN": {"moving_atoms_with_all_others_held": ["H286"], "harmonic_modes_per_cm": {"start": [816, 1175, 1939], "top": ["1129i", 999, 1614], "end": [800, 880, 3313]}, "zero_point_energy_to_add_eV": {"barrier": {"H": -0.082, "D": -0.058}, "reverse_barrier": {"H": -0.147, "D": -0.104}, "reaction_energy": {"H": 0.066, "D": 0.047}}}, "rates": {"about": "Estimates as (kT/h) exp(−barrier/kT), with any zero-point term above, and with no entropy or tunnelling. They are for atoms that already lie as at that end, so the supply of a reactant isn't in them. A barrier under 0.15 eV has none, nor has a path with no top between its ends, or an end that is held or that lies over a dip. The isotope ratio is from the harmonic partition functions of the modes above. An error of 0.1 eV is a factor of 18 at 125 °C, and of 6 at 400 °C.", "forward at 125 °C": {"log10_per_second": {"HSE06": -15.5, "HISS": -19.5, "r²SCAN": -16.0}, "spread_in_decades": 4.0, "rate_over_that_with_D_for_every_moving_H": 2.1}, "forward at 400 °C": {"log10_per_second": {"HSE06": -3.7, "HISS": -6.0, "r²SCAN": -4.0}, "spread_in_decades": 2.3, "rate_over_that_with_D_for_every_moving_H": 1.7}, "reverse at 125 °C": {"log10_per_second": {"HSE06": 8.1, "HISS": 6.9, "r²SCAN": 10.2}, "spread_in_decades": 3.3, "rate_over_that_with_D_for_every_moving_H": 3.8}, "reverse at 400 °C": {"log10_per_second": {"HSE06": 10.3, "HISS": 9.6, "r²SCAN": 11.6}, "spread_in_decades": 2.0, "rate_over_that_with_D_for_every_moving_H": 2.4}}, "electrons_in_HSE06": {"gap of GaN, eV": 3.21, "start": {"iao_charges": {"H286": -0.23, "Al236": 1.29, "Al241": 1.28, "Al183": 1.25, "O175": -0.88}}, "top": {"iao_charges": {"H286": 0.22, "Al236": 1.0, "Al241": 1.05, "Al183": 1.24, "O175": -0.8}, "localised orbitals over the valence edge of GaN": [{"eV": -0.55, "spin": "both", "filling": 1.0, "largest_shares": {"H286": 0.11, "Al236": 0.09, "O175": 0.09, "Al241": 0.08}}, {"eV": 4.71, "spin": "both", "filling": 0.0, "largest_shares": {"H286": 0.12, "Al236": 0.07, "Al241": 0.07, "O270": 0.06}}]}, "end": {"iao_charges": {"H286": 0.39, "Al236": 0.94, "Al241": 0.91, "Al183": 1.22, "O175": -0.73}, "localised orbitals over the valence edge of GaN": [{"eV": -0.13, "spin": "both", "filling": 1.0, "largest_shares": {"Al241": 0.28, "Al236": 0.26, "O229": 0.05, "O270": 0.05}}]}}, "ends_in_HSE06": {"start": [{"atom": "H286", "bonds_angstrom": {"Al236": 1.65, "Al241": 1.682}, "bond_angles_degrees": [123.4]}, {"atom": "Al236", "bonds_angstrom": {"H286": 1.65, "O266": 1.691, "O229": 1.734, "O216": 1.763}, "bond_angles_degrees": [98.7, 101.7, 109.2, 111.4, 112.1, 122.3]}, {"atom": "Al241", "bonds_angstrom": {"H286": 1.682, "O235": 1.734, "O175": 1.744, "O215": 1.749}, "bond_angles_degrees": [98.1, 103.2, 106.7, 114.1, 114.6, 119.4]}, {"atom": "Al183", "bonds_angstrom": {"O216": 1.765, "O187": 1.774, "N12": 1.8, "O270": 1.806}, "bond_angles_degrees": [102.3, 107.9, 108.2, 109.9, 110.6, 117.6]}, {"atom": "O175", "bonds_angstrom": {"Al241": 1.744, "Al218": 1.819, "Al255": 1.864}, "bond_angles_degrees": [112.3, 115.6, 130.9]}], "end": [{"atom": "H286", "bonds_angstrom": {"O175": 0.976}}, {"atom": "Al236", "bonds_angstrom": {"O266": 1.736, "O229": 1.793, "O216": 1.802, "Al241": 2.575}, "bond_angles_degrees": [90.3, 97.0, 104.2, 105.7, 107.0, 148.5]}, {"atom": "Al241", "bonds_angstrom": {"O235": 1.764, "O215": 1.79, "O270": 2.094, "O175": 2.267, "Al236": 2.575}}, {"atom": "Al183", "bonds_angstrom": {"O216": 1.756, "O187": 1.776, "N12": 1.814, "O270": 1.861}, "bond_angles_degrees": [105.4, 105.4, 106.6, 107.9, 113.7, 117.1]}, {"atom": "O175", "bonds_angstrom": {"H286": 0.976, "Al218": 1.871, "Al255": 1.931, "Al241": 2.267}, "bond_angles_degrees": [81.0, 92.2, 112.5, 114.3, 116.0, 129.2]}]}, "near_atoms_in_HSE06_angstrom": {"start": {"H286": [0.31, -0.41, 1.31], "O175": [-0.91, -0.4, -0.97], "Al241": [-1.21, -0.78, 0.7], "Al236": [0.87, 1.13, 1.51], "O185": [1.73, -0.19, -1.19], "Al255": [0.27, -1.15, -2.2], "O229": [-0.33, 2.24, 0.92], "Al218": [-2.18, 0.7, -1.67], "O215": [-2.47, 0.35, 1.15], "O266": [2.43, 1.59, 1.07], "O235": [-1.55, -2.42, 1.15], "Al204": [1.74, 1.16, -2.36], "Al194": [-2.16, 2.2, 1.04], "O256": [1.02, 2.61, -1.75], "O274": [-2.28, 2.28, -0.84], "O232": [0.74, 0.15, -3.44], "O270": [-1.25, -0.77, 3.36], "O216": [0.96, 1.15, 3.27], "O250": [1.31, -3.21, 1.41], "O177": [-1.15, -1.6, -3.24], "O207": [-3.65, -0.26, -1.43], "Al183": [0.43, -0.4, 3.91], "O278": [-1.98, 0.96, -3.35], "O187": [1.73, -1.49, 3.4], "Al224": [-3.3, -3.15, 1.08], "Al178": [-5.25, 0.65, -1.39], "O217": [-5.47, -2.03, -1.35]}, "top, those over 0.1 Å from the start": {"H286": [0.0, 0.0, 0.0], "O175": [-0.83, -0.39, -0.87], "Al241": [-1.15, -0.74, 1.09], "O229": [-0.32, 2.38, 1.0], "O270": [-1.25, -0.78, 3.25]}, "end, those over 0.1 Å from the start": {"H286": [-0.05, 0.23, -0.63], "O175": [-0.81, -0.28, -0.97], "Al241": [-1.06, -0.71, 1.24], "Al236": [0.81, 1.04, 1.55], "O229": [-0.31, 2.34, 1.0], "Al178": [-5.29, 0.46, -1.41], "O217": [-5.46, -1.81, -1.46]}}, "other_routes_in_r²SCAN": ["Its end relaxed to the start's bonds, or most of the way."], "run_times": ["r²SCAN relaxation in our DFT code (285 atoms): 92 s on 16 vCPUs (AMD EPYC).", "r²SCAN single point with a search for lower states in our DFT code, 4 runs (285 atoms): 141 to 294 s each on 16 vCPUs (AMD EPYC, Intel Xeon).", "sketches of the reaction's routes from a model of springs: 5 s on 2 vCPUs (AMD EPYC).", "searches for saddles and their ends with a learned potential, and not DFT (285 atoms): 53 s on one shared H100.", "r²SCAN single point in our DFT code, 4 runs (285 atoms): 74 to 137 s each on 16 vCPUs (AMD EPYC, Intel Xeon).", "r²SCAN relaxation of a reaction's end in our DFT code, 8 runs (285 atoms): 92 to 536 s each on 16 vCPUs (AMD EPYC, AMD EPYC 9755, Intel Xeon).", "r²SCAN elastic band in our DFT code (285 atoms): 2,106 s on 16 vCPUs (Intel Xeon).", "HSE06 relaxation in our DFT code (285 atoms): 342 s on 16 vCPUs (AMD EPYC).", "HSE06 single point with a search for lower states in our DFT code (285 atoms): 611 s on 32 vCPUs (AMD EPYC).", "HSE06 relaxation of a reaction's end in our DFT code, 2 runs (285 atoms): 1,025 to 1,067 s each on 16 vCPUs (Intel Xeon).", "HSE06 elastic band in our DFT code (285 atoms): 5,922 s on 32 vCPUs (Intel Xeon).", "HSE06 single point with a search for lower states in our DFT code, 3 runs (285 atoms): 38 to 46 s each on one H100.", "HISS single point with a search for lower states in our DFT code, 3 runs (285 atoms): 53 to 100 s each on one H100.", "HISS single point with a search for lower states in our DFT code (285 atoms): 607 s on 32 vCPUs (AMD EPYC).", "r²SCAN displacements of hydrogen in our DFT code, 3 runs (285 atoms): 178 to 1,052 s each on 16 vCPUs (AMD EPYC, Intel Xeon)."]}